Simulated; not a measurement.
{"property": "capture of carriers at a defect's level", "host": "monoclinic HfO₂", "formula": "HfO2", "space_group": "P2_1/c", "defect": "C on a site of O next to F on a site of O", "symbol": "C_O–F_O", "level": "(0/-1)", "lies_on": "site 1 of O's 2 kinds (4 Hf at a mean 2.20 Å in the crystal) and site 2 of O's 2 kinds (3 Hf at a mean 2.08 Å in the crystal)", "series": ["Capture at the levels of C_O–F_O in monoclinic HfO₂", "Capture at the (0/-1) level of C_O in monoclinic HfO₂, alone and with a neighbouring defect", "Capture at the (0/-1) level of F_O in monoclinic HfO₂, alone and with a neighbouring defect"], "method": "Every value is calculated by DFT, and not measured, in our plane-wave PAW DFT code. Each is under its method's name: the screened hybrid HSE06; DD-r²SCAN, which is r²SCAN with a share of 1/ε∞ = 0.22 of unscreened exact exchange; the middle-range hybrid HISS; or plain r²SCAN, whose gap is too narrow. The cell has 144 sites, on r²SCAN's lattice, with one mean-value k-point and smooth cutoffs centred on 510 eV (HSE06 and HISS) and 570 eV (DD-r²SCAN and r²SCAN). Each charge's start came from a search of many sites, shapes and spins in r²SCAN and HSE06, on an earlier build. HSE06 relaxed those starts. To find two states that a downhill path joins, one charge's structure is then given the other charge and relaxed. Each method relaxed both states at those spins, and followed each along the line through the minima, with closed shells kept unpolarised. Lower electronic states were searched for at both minima's structures, and not at the other points. The points take a looser SCF tolerance than the default, which moved a test's energy by under 0.2 meV. Where the carrier leaves its orbital on the defect, the difference of the two curves is extended as a straight line. Levels have Kumagai and Oba's correction (Phys. Rev. B 89, 195205), and count from that method's own band edges. The ions beyond the cell are added, as a second vibration that a point charge displaces, to the relaxation energies, Huang–Rhys factors, light, barriers and cross-sections. Cross-sections follow Alkauskas, Yan and Van de Walle (Phys. Rev. B 90, 075202), on each method's anharmonic curves. All take HSE06's electron–phonon coupling with the bands within 26 meV of the edge, uncorrected for the cell's charge, and a point charge's Sommerfeld factor at HSE06's harmonic mean mass. That analysis is by our own code. There is no spin–orbit coupling, dispersion term, vibrational entropy or narrowing of the gap by vibrations.", "lab_check": {"result": "This kind missed most of the marks that were set before it was compared with measurements. Only its levels passed. The figures are HSE06's, mostly for Si, Ge and GaN, and no gate oxide or silicon nitride was checked.", "levels": "Passed in HSE06 and DD-r²SCAN, and missed in the other two. 55 of 57 were found, and missed by 0.13 eV on average (10% of the gap), and by up to 0.67. DD-r²SCAN's missed by 0.13, HISS's by 0.18 and r²SCAN's by 0.28. Differences within a host missed by 0.14 eV, which is 90% of their mean size, though those over 0.2 eV had the right sign in 93% of pairs. The only three in oxides (Ga₂O₃ and ZnO) were all about 0.4 eV too shallow (34 to 71% of their depth). HSE06's gaps of GaN and AlN are 8% too narrow, and the other hybrids' 5 to 16% too wide. Oxides' gaps may be further off.", "relaxation_energies": "Missed. 20 were too large by 0.17 eV on average (53% of the measured mean), as an offset and not a factor, and the other hybrids' were larger still. In GaN about 0.07 eV of that comes from how the measured ones are defined. Changes within a host were good to 28%, and those over 0.1 eV had the right sign in 96% of pairs. Ten phonon energies were 37% too low, largely as they leave out the ions beyond the cell.", "light": "Missed. All 16 energies were too low, by 0.45 eV on average (17%; DD-r²SCAN's missed by 12% and HISS's by 11%) and by up to 1.3 in ZnO, though changes over 0.2 eV within a host all had the right sign. Ten widths in GaN were within 11% on average, but their order was unreliable.", "cross_sections": "Missed badly. 30 of 44 got a value. The 16 that release under three times their relaxation energy were off by a median factor of 10, and by up to 10⁵. The other 14 were off by a median factor of about 6,000, and by up to 10¹⁰ or more, nearly all too low, as were all 7 at attractive centres.", "barriers": "Missed. The cross-sections' own had a value for only 11, which missed by 0.02 eV on average, or as much as their size. Of the 16 classical barriers on the curves, 8 were under 0.1 eV, and the rest were 0.12 to 2.3 eV. So a high barrier or a small cross-section here doesn't show that the real capture is slow."}, "known_error": "A random sample, of 69 levels of 25 defects, was repeated in HSE06 in a cell about twice as large, at one k-point. In gaps over 2 eV the levels moved by 0.3% of the gap on average, the relaxation energies by 1.5% of their mean and the barriers by 5% of theirs. In narrower gaps those were 1.3%, 7% and 27%, the last mostly in a few cases. Cross-sections typically moved under twofold, but at worst by over 10⁵ (in Ge). By the later, fuller set of those repeats, about one in nine distances between the minima, and one in seven Huang–Rhys factors, moved by 10% or more. Searching 26 crossings in all coordinates changed their barriers by about 20% of their mean, and lowered 5 by over 0.1 eV. In a small cell, VASP's HSE06 repeated 172 sums of the two relaxation energies to 0.3% of their mean in the wider gaps, and to 0.5% in the narrower. In one more it ended in another electronic state, and was 55% higher. A barrier that rests on an extended curve is rough. Searching 61 defects again, with three times the random moves, found a lower state at 7 of their 183 stable charges (4%).", "definitions": "Q is the mass-weighted distance along the straight line from the higher charge's minimum (x = 0) to the lower's (x = 1). A charge's relaxation energy is its energy at the other's structure above its own minimum. Its phonon energy is from the cell's curvature along Q about that minimum, and its Huang–Rhys factor counts the phonons in its relaxation. A barrier on the curves is the least classical energy at which the two states meet, with the carrier at its band's edge. Tunnelling or a crossing off the line can make a real activation energy far lower, and a repulsive centre's field adds to it. Marcus's is (released − λ)²/4λ, for the mean relaxation energy λ, where the two are within twofold. A capture is inverted if it releases more than the final charge's relaxation energy. Light's energies are vertical ones, between the level and that band's edge. They're given where they lie in the gap and both charges keep the carrier on the defect, and don't show that it glows. A width is at half height, for a Gaussian. It takes one vibration along the line for all those in the cell, and so is narrower than they would give wherever soft and stiff ones both take part. A cross-section is for direct capture by many phonons alone, into one final structure, and is the coefficient over √(3kT/m), with the density-of-states mass. It leaves out capture through excited or hydrogen-like states, other vibrations, Auger capture and light, so a real one can be far larger. The carrier is taken to be in its band, though many oxides trap holes by themselves. A host's atom between the sites, with an empty site beside it, has sometimes just swung aside by about 1 Å, with its bonds whole. A small v is a vacancy.", "notes_with_values_in_HSE06_unless_they_name_another_method": ["In this host HSE06 traps a hole with no defect, about 0.11 eV from its band's edge. So a defect binds one only by as much as its level is deeper than that.", "Some of these results are doubtful; see the notes after them."], "band_gap_eV": {"HSE06": 5.72, "DD-r²SCAN": 6.58, "HISS": 6.58, "r²SCAN": 4.59}, "level_above_valence_band_eV": {"HSE06": 2.56, "DD-r²SCAN": 3.09, "HISS": 3.23, "r²SCAN": 1.85}, "distance_between_the_minima_u½Å": {"HSE06": 2.73, "DD-r²SCAN": 2.73, "HISS": 2.74, "r²SCAN": 2.65}, "longest_move_of_an_atom_Å": {"HSE06": 0.11, "DD-r²SCAN": 0.1, "HISS": 0.1, "r²SCAN": 0.1}, "part_of_each_relaxation_energy_from_ions_beyond_the_cell_eV": 0.28, "states": [{"charge": 0, "net_spin_μB": 1, "structure_in_HSE06": "One C lies on a 4-fold site of O, with 4 Hf at 2.18 to 2.24 Å, 4 O at 2.56 to 2.75 Å and 1 F at 2.63 Å. One F lies on a 3-fold site of O, with 3 Hf at 2.09 to 2.34 Å, 3 O at 2.54 to 2.70 Å and 1 C at 2.63 Å. Those two atoms are 2.63 Å apart.", "relaxation_energy_eV": {"HSE06": 0.97, "DD-r²SCAN": 1.0, "HISS": 1.03, "r²SCAN": 0.9}, "phonon_energy_meV": {"HSE06": 28, "DD-r²SCAN": 28, "HISS": 29, "r²SCAN": 27}, "Huang_Rhys_factor": {"HSE06": 28.0, "DD-r²SCAN": 29.0, "HISS": 29.0, "r²SCAN": 26.0}}, {"charge": -1, "net_spin_μB": 0, "structure_in_HSE06": "One C lies on a 4-fold site of O, with 4 Hf at 2.10 to 2.14 Å, 1 F at 2.60 Å and 1 O at 2.68 Å. One F lies on a 3-fold site of O, with 3 Hf at 2.08 to 2.35 Å, 3 O at 2.54 to 2.68 Å and 1 C at 2.60 Å. Those two atoms are 2.60 Å apart.", "relaxation_energy_eV": {"HSE06": 1.02, "DD-r²SCAN": 1.04, "HISS": 1.08, "r²SCAN": 0.96}, "phonon_energy_meV": {"HSE06": 29, "DD-r²SCAN": 30, "HISS": 30, "r²SCAN": 29}, "Huang_Rhys_factor": {"HSE06": 28.0, "DD-r²SCAN": 29.0, "HISS": 30.0, "r²SCAN": 27.0}}], "electron_capture": {"reaction": "C_O–F_O(0) + e⁻ → C_O–F_O(-1)", "centre": "neutral", "energy_released_eV": {"HSE06": 3.16, "DD-r²SCAN": 3.49, "HISS": 3.34, "r²SCAN": 2.74}, "Marcus's_barrier_eV": {"HSE06": 1.18, "DD-r²SCAN": 1.5, "HISS": 1.24, "r²SCAN": 0.88}, "emitted_light_eV": {"HSE06": 2.14, "DD-r²SCAN": 2.45, "HISS": 2.26, "r²SCAN": 1.78}, "its_width_at_0_K_eV": {"HSE06": 0.5, "DD-r²SCAN": 0.5, "HISS": 0.51, "r²SCAN": 0.49}, "absorbed_light_that_frees_the_carrier_eV": {"HSE06": 4.13, "DD-r²SCAN": 4.49, "HISS": 4.37, "r²SCAN": 3.64}, "doubts_on_the_cross_section": "In HSE06 the capture releases over three times its relaxation energy, where one vibration gives far too little, and other routes usually take over.", "direct_multiphonon_cross_section_at_300_K_cm²": {"HSE06": "under 1e-24", "DD-r²SCAN": "under 1e-24", "HISS": "under 1e-24", "r²SCAN": 5.2e-23}, "in_HSE06": {"coupling_eV_per_u½Å": 0.011, "coupling_taken_at": "C_O–F_O(-1)", "Sommerfeld_factor_at_300_K": 1.0}}, "hole_capture": {"reaction": "C_O–F_O(-1) + h⁺ → C_O–F_O(0)", "centre": "attractive", "energy_released_eV": {"HSE06": 2.56, "DD-r²SCAN": 3.09, "HISS": 3.23, "r²SCAN": 1.85}, "barrier_rests_on_an_extended_curve_in": "HSE06, DD-r²SCAN, HISS and r²SCAN", "Marcus's_barrier_eV": {"HSE06": 0.62, "DD-r²SCAN": 1.05, "HISS": 1.12, "r²SCAN": 0.23}, "emitted_light_eV": {"HSE06": 1.59, "DD-r²SCAN": 2.09, "HISS": 2.2, "r²SCAN": 0.95}, "its_width_at_0_K_eV": {"HSE06": 0.48, "DD-r²SCAN": 0.48, "HISS": 0.49, "r²SCAN": 0.46}, "absorbed_light_that_frees_the_carrier_eV": {"HSE06": 3.58, "DD-r²SCAN": 4.13, "HISS": 4.31, "r²SCAN": 2.81}, "doubts_on_the_cross_section": "The coupling along the line is very weak, as it is where symmetry forbids it, so other vibrations, or a band just past the edge, may carry the capture. With the coupling at C_O–F_O(-1) instead, HSE06 gives 5.7e-23 cm². An attractive centre often captures much faster through its hydrogen-like states.", "direct_multiphonon_cross_section_at_300_K_cm²": {"HSE06": 3.1e-24, "DD-r²SCAN": "under 1e-24", "HISS": "under 1e-24", "r²SCAN": 3.6e-20}, "in_HSE06": {"coupling_eV_per_u½Å": 0.0002, "coupling_taken_at": "C_O–F_O(0)", "Sommerfeld_factor_at_300_K": 15.0, "coefficient_at_300_K_cm³_per_s": 2.1e-17, "cross_section_cm²": {"150 K": "under 1e-24", "450 K": 2.3e-23}, "its_activation_energy_near_300_K_eV": 0.1}}, "agreement_between_methods": {"the_level_lies": {"in the gap's lower half": "HSE06, DD-r²SCAN, HISS and r²SCAN"}, "the_lower_barrier_on_the_curves_is": {"the hole's": "HSE06, DD-r²SCAN and r²SCAN", "the electron's": "HISS"}, "the_electron's_capture_is": {"inverted": "HSE06, DD-r²SCAN, HISS and r²SCAN"}, "the_hole's_capture_is": {"inverted": "HSE06, DD-r²SCAN, HISS and r²SCAN"}, "range_of_λ_among_the_hybrids_as_percent_of_its_mean": 6}, "atoms_in_HSE06": {"orbital_that_takes_the_carrier": "By Löwdin's projections at x = 0.5 and one k-point, which can make like atoms differ, it has 52% on C1 (mostly p), 10% on Hf4 (mostly d), 7% on Hf3 (mostly d) and 7% on Hf5 (mostly d), and 1% on the half of the atoms that is furthest from the defect.", "bonds_and_near_distances_that_change_most_Å_from_0_to_-1": ["Hf5–C1 2.242 → 2.136", "Hf5–O9 2.093 → 2.184", "Hf3–C1 2.191 → 2.104", "Hf4–C1 2.225 → 2.142", "Hf2–O8 2.167 → 2.239", "Hf6–O2 2.213 → 2.153"], "columns": "atom | place at x = 0, in Å from the defect's middle | move to x = 1, in Å | moments at x = 0 and 1, in μB | Bader charges likewise", "nearest_atoms": ["C1 | 1.21 0.21 0.46 | -0.04 -0.02 -0.04 | 0.52 0.00 | -1.63 -1.99", "F1 | -1.21 -0.21 -0.46 | -0.04 0.03 0.01 | 0.00 0.00 | -0.82 -0.82", "Hf2 | 1.93 1.66 1.92 | -0.04 -0.04 -0.08 | 0.03 0.00 | 2.66 2.63", "Hf3 | -0.29 -0.94 1.56 | 0.06 0.01 -0.04 | 0.07 0.00 | 2.67 2.62", "Hf5 | 2.34 -1.31 -0.73 | -0.06 0.04 0.07 | 0.07 0.00 | 2.69 2.65", "O1 | -2.03 -2.02 1.12 | 0.01 -0.02 -0.02 | 0.00 0.00 | -1.37 -1.37", "O2 | 0.79 2.73 0.25 | -0.01 0.10 -0.03 | 0.06 0.00 | -1.39 -1.40", "O5 | 0.77 -2.49 0.28 | -0.01 -0.08 0.02 | 0.04 0.00 | -1.40 -1.41", "O6 | 0.82 0.09 3.18 | 0.01 0.00 -0.01 | 0.01 0.00 | -1.40 -1.40", "O7 | 1.75 0.11 -2.23 | 0.01 0.01 -0.01 | 0.00 0.00 | -1.41 -1.41", "Hf6 | -0.29 4.23 1.46 | 0.01 0.01 0.00 | 0.00 0.00 | 2.77 2.77"]}, "curves_in_HSE06": {"columns": "x | Q in u½Å | the cell's energy in eV above its own minimum, of C_O–F_O(0) | of C_O–F_O(-1). Brackets mark a point that the curve leaves out, as one charge's electrons are changing their state there or before it, and a dash one that wasn't obtained.", "points": ["-1.97 | -5.37 | 2.597 | 5.882", "-0.94 | -2.56 | 0.598 | 2.650", "-0.45 | -1.23 | 0.139 | 1.518", "0.00 | 0.00 | 0.000 | 0.736", "0.25 | 0.68 | 0.043 | 0.419", "0.75 | 2.04 | 0.386 | 0.048", "1.00 | 2.73 | 0.682 | 0.000", "1.43 | 3.90 | 1.376 | 0.145", "1.87 | 5.10 | (2.356) | 0.607", "2.32 | 6.31 | – | 1.407", "2.77 | 7.56 | – | 2.608"]}, "host_crystal": {"primitive_cell_Å": ["5.1136 0.0000 -0.0068", "0.0000 5.1816 0.0000", "-0.8647 0.0000 5.2237"], "supercell_matrix": [[-1, 2, -1], [1, 2, 1], [2, -1, -1]], "nearest_image_Å": 12.4, "means_over_directions_in_r²SCAN": {"optical_permittivity": 4.55, "static_permittivity": 17.6, "mean_longitudinal_optical_phonon_meV": 83}, "masses_of_one_band_and_valley_in_HSE06": {"electron": {"density_of_states": 1.6, "harmonic_mean": 1.3}, "hole": {"density_of_states": 3.1, "harmonic_mean": 2.7}}}, "notes_on_the_results": {"notes_with_values_in_HSE06_unless_they_name_another_method": ["C_O–F_O(0) is never the lowest charge (a negative U), by at least 0.19 eV: +2 and -1 are equal at 2.75 eV from the valence band's edge, though their lowest states and its own aren't all on one kind of site."]}, "run_times": ["HSE06 relaxation and search for lower electronic states in our DFT code, 3 runs (144 atoms): 33 to 47 s each on one H100.", "HSE06 in our DFT code: both charges' relaxations, the points of both curves, and the searches for lower electronic states (144 atoms): 303 s on one H100.", "HSE06 relaxation of the perfect supercell, and band edges in the primitive cell, in our DFT code (144 atoms): 19 s on one H200.", "HSE06 electron–phonon couplings with the band edges in our DFT code (144 atoms): 195 s on one H100.", "DD-r²SCAN in our DFT code: both charges' relaxations, the points of both curves, and the searches for lower electronic states (144 atoms): 428 s on one H100.", "DD-r²SCAN relaxation of the perfect supercell, and band edges in the primitive cell, in our DFT code (144 atoms): 26 s on one H200.", "HISS in our DFT code: both charges' relaxations, the points of both curves, and the searches for lower electronic states (144 atoms): 417 s on one H100.", "HISS relaxation of the perfect supercell, and band edges in the primitive cell, in our DFT code (144 atoms): 49 s on one H200.", "r²SCAN in our DFT code: both charges' relaxations, the points of both curves, and the searches for lower electronic states (144 atoms): 1,527 s on 32 vCPUs (Intel Xeon 6975P-C).", "r²SCAN relaxation of the perfect supercell, and band edges in the primitive cell, in our DFT code (144 atoms): 21 s on 32 vCPUs (AMD EPYC)."]}